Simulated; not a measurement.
{"formula": "BaMg3In2", "space_group": "P6_3/mmc", "property": "Bader charges", "method": {"name": "r²SCAN, with Bader's analysis of the density", "program": "our DFT code", "known_error": "In our tests on over 100 crystals, our DFT code's and VASP's mean charges of an element differed by 0.01 e in the median, and by about 0.3 e at most, in perchlorates, where our DFT code's match a calculation with all the electrons."}, "notes": ["A Bader charge is not an oxidation state: in a salt it's usually smaller, and in an alloy it also counts how the atoms share the space.", "Our own script averages the atoms' charges, and gives any maximum of the density on a bond between two like atoms of a non-metal or metalloid to those atoms.", "Electrons between the atoms, as in an electride, count as an atom's unless the density has a maximum there."], "values": {"mean_charges_e": {"Ba": 1.19, "Mg": 1.22, "In": -2.42}, "mean_basin_volumes_Å3": {"Ba": 32.0, "Mg": 11.2, "In": 54.0}}, "structure": {"cell": {"a": 4.937, "c": 16.456}, "sites": [["Ba", "2b", 0, 0, 0.25], ["Mg", "2a", 0, 0, 0], ["Mg", "4f", "1/3", "2/3", 0.0764], ["In", "4f", "1/3", "2/3", 0.6134]], "relaxed_in": "r²SCAN", "starting_structure": "a calculated one from the Alexandria database"}, "ground_state": {"method": "r²SCAN", "program": "our DFT code", "energy_above_hull_meV_per_atom": 54, "magnetic_order": "none"}, "notes_on_the_results": {"notes": ["The remaining notes are on the crystal's structure and ground state.", "Another structure of this formula, one from Alexandria in space group C2/m, lies 39 meV per atom below the crystal."]}, "run_times": {"this_property": ["Our DFT code, r²SCAN single point with Bader charges (12 atoms, 300 k-points): 23 s on 4 vCPUs (AMD EPYC)."]}}